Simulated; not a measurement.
{"formula": "K2GeVF6", "space_group": "P-1", "property": "magnetic ground state among collinear orders", "method": {"name": "r²SCAN+U (U = 1 eV on V)", "program": "dft", "known_error": "On oxides and halides with a U in our tests, it told rightly whether a magnet has a net moment or is an antiferromagnet in 158 of 184, missed measured ordered moments by 0.3 μB on average, and gave an order to 10 of 11 that really have none. Its competing phases and elements may have used any of our builds. Put on one zero, their energies agreed within 0.13 meV per atom in nine of ten, but about one magnetic run in fifty ended in another state."}, "notes": ["The moments are spins alone, and a site's is that within a sphere whose radius is about 0.4 of its atom's shortest bond.", "In our tests on five chlorides and bromides, the gap in r²SCAN with a U was up to 1.5 eV too narrow. We have tested no fluoride, whose gap may be several eV too narrow."], "caution": "Some of these results are doubtful; see the notes after them.", "values": {"magnetic_order": "ferromagnetic", "kind_of_order_is_decided_in_this_method": false, "net_moment_μB_per_formula_unit": 3.0, "magnetisation_T": 0.23, "site_moments_μB": {"V": 2.27}, "list_of_orders": [{"order": "parallel spins", "energy_meV_per_magnetic_atom": 0}, {"order": "spins opposed in half of the V–V pairs at 5.95 Å and none at 6.00 Å", "energy_meV_per_magnetic_atom": 0.1}, {"order": "spins opposed in half of the V–V pairs at 5.95 Å and half at 6.00 Å", "energy_meV_per_magnetic_atom": 0.2}, {"order": "spins opposed in half of the V–V pairs at 5.95 Å and all at 6.00 Å", "energy_meV_per_magnetic_atom": 0.2}, {"order": "spins opposed in all of the V–V pairs at 5.95 Å and half at 6.00 Å", "energy_meV_per_magnetic_atom": 0.4}]}, "structure": {"cell": {"a": 5.948, "b": 5.997, "c": 6.025, "alpha": 59.36, "beta": 60.56, "gamma": 60.37}, "sites": [["K", "2i", 0.2483, 0.2472, 0.2531], ["Ge", "1a", 0, 0, 0], ["V", "1h", 0.5, 0.5, 0.5], ["F", "2i", 0.2095, 0.3061, 0.6926], ["F", "2i", 0.2473, 0.7537, 0.7307], ["F", "2i", 0.3155, 0.782, 0.2004]], "relaxed_in": "r²SCAN+U (U = 1 eV on V)", "starting_structure": "a calculated one from the Alexandria database"}, "ground_state": {"method": "r²SCAN+U", "program": "dft", "energy_above_hull_meV_per_atom": 187}, "notes_on_the_results": {"notes": ["By their coarse meshes of k-points, the list's energies can be several meV off.", "The lowest orders that were compared lie within 1 meV per magnetic atom of each other, so in this method the crystal would order only below about 10 K, if at all, unless other pairs of spins couple more strongly.", "The magnetic order is undecided, since the lowest states are too close to rank with confidence. One of them has opposed spins and no net moment, and the values are for another.", "This is the lowest state found from nine collinear starts. The list's distances and energies, per V, are from rougher runs with fewer k-points, on the structure relaxed from parallel spins. With the two compared states relaxed and with the full k-points, the best other state lies 0.1 meV per V higher. The gap depends on the order: in r²SCAN+U and on the same k-points, another state, with opposed spins and no net moment, has a gap that is 0.12 eV wider. The list leaves out further states, from +0.4 up."]}}